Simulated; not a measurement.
{"formula": "Rb2GeCl6", "space_group": "Fm-3m", "property": "orbital make-up of the electronic states", "method": {"name": "r²SCAN+rVV10, with Löwdin's projections of the states", "program": "our DFT code", "known_error": "In our tests on 61 crystals, our DFT code and VASP agreed within 0.05 eV on a centre and 1 point on a share nine times in ten, but another choice of orbitals often changes a share by 10 to 60% of itself, and typically moves a centre by 0.1 eV, or by 0.3 for an early metal's d and 0.7 for a metal's p."}, "notes": ["Our DFT code projects the states on free atoms' orbitals, made orthogonal by Löwdin's method, and our own script averages over energy, so counts and shares are approximate.", "A shell's centre is the mean energy of the middle 80% of its filled states, over all its element's atoms, and its marks are the means around their 10% and 90% points. Its count includes its share of the bonds, so a formally empty shell has one too.", "Energies are from the valence-band top, and states are counted down to −17 eV. A shell may have gaps between its marks, so its centre is a mean and needn't be a level. Weight in a distant band can pull a mark far out, and the centre too.", "The shares of the highest filled and the lowest empty state are means over any states that are degenerate with them. Those within 0.3 eV can differ, since a flatter band nearby can outweigh that state.", "The rest of the states lies in shells that aren't named, such as most elements' outer s, or in no orbital, as between the atoms. Most metals' empty p shells aren't projected on, so their neighbours' counts and shares take in part of that weight.", "These states are calculated without spin–orbit coupling, which would split Rb 4p.", "The remaining notes are on the crystal's structure and ground state.", "The gap of a halide in r²SCAN+rVV10 is typically 25 to 35% too narrow, by our tests."], "values": {"filled_shells": {"Rb 4p": {"electrons_per_atom": 6.0, "centre_eV": -8.46, "lower_mark_eV": -8.5, "upper_mark_eV": -8.4}, "Ge 4s": {"electrons_per_atom": 1.1, "centre_eV": -9.14, "lower_mark_eV": -15.2, "upper_mark_eV": -7.1}, "Ge 4p": {"electrons_per_atom": 2.0, "centre_eV": null, "lower_mark_eV": null, "upper_mark_eV": -3.5}, "Cl 3p": {"electrons_per_atom": 5.5, "centre_eV": -1.46, "lower_mark_eV": -3.8, "upper_mark_eV": -0.4}}, "shares_within_0.3_eV_of_the_valence_band_top_percent": {"Cl 3p": 99}, "shares_within_0.3_eV_of_the_conduction_band_bottom_percent": {"Cl 3p": 51, "Ge 4s": 38, "the rest": 11}, "shares_of_the_highest_filled_state_percent": {"Cl 3p": 100}, "shares_of_the_lowest_empty_state_percent": {"Cl 3p": 50, "Ge 4s": 38, "the rest": 12}}, "structure": {"cell": {"a": 9.821}, "sites": [["Rb", "8c", 0.25, 0.25, 0.25], ["Ge", "4a", 0, 0, 0], ["Cl", "24e", 0.235, 0, 0]], "relaxed_in": "r²SCAN+rVV10", "starting_structure": "a calculated one, made by putting other elements into a structure from the Materials Project or the Crystallography Open Database and relaxing it with the learned potential PET-OMat"}, "ground_state": {"method": "r²SCAN+rVV10", "program": "our DFT code", "energy_above_hull_meV_per_atom": 0, "magnetic_order": "none"}, "notes_on_the_results": {"notes": ["Part of Ge 4p lies far down, among the s bands, which pull its lower mark down to −14.1 eV, and can pull its centre too, which comes out at −7.21 eV, so neither is given as a value.", "The highest energy at which Rb 4p holds most of the states is −8.41 eV, and the next band begins 0.95 eV above that."]}, "run_times": {"this_property": ["Our DFT code, r²SCAN+rVV10 single point with density of states (9 atoms, 5×5×5 k-mesh, 10×10×10 k-mesh for the density of states): 9 s on 16 vCPUs (Intel Xeon)."]}}